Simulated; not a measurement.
{"subject": "Diffusion of one W adatom at a B step (with a triangular microfacet) of Al(111)", "series": ["Adatoms at a B step (with a triangular microfacet) of Al(111), in which the adatom changes", "W adatoms at a B step (with a triangular microfacet) of metals' close-packed faces, in which the substrate's metal changes"], "substrate": "The cell has Al₉₆ and one adatom, in 11.28 × 13.23 Å at 90°, and is 25.3 Å high. It was cut from the fcc crystal (a = 3.990 Å in r²SCAN+rVV10), with close-packed rows along x, and its lowest 48 atoms are held. The slab is the vicinal (3 3 2) face, whose straight steps have no kinks and lie only five or six rows apart. The clean slab was relaxed in each semilocal method, also from one random shake, which found nothing lower by over 0.02 eV. No other reconstruction was tried, whatever the real face does.", "method": {"r²SCAN+rVV10": "Plane-wave PAW in the DFT code, with a cutoff of 450 eV (the middle of a smooth one), 3 × 3 k-points centred on Γ, Gaussian smearing of 0.15 eV extrapolated to zero, and a dipole correction. Spin is collinear, with a free moment. Each site and saddle is converged to 0.03 eV/Å on DFT's own forces, and each saddle's DFT curvature along its path is negative or nearly zero, unless a doubt says otherwise. Forces had an SCF tolerance of 1e-6 eV an atom, which is looser than the default. Each energy had the default, and the program's search for lower electronic states.", "PBEsol": "Converged in the same way at its own lattice constant (+0.6%), with a cutoff of 420 eV. Its points began at r²SCAN+rVV10's, and it had no search of its own for other sites or paths.", "RPBE": "Converged in the same way at its own lattice constant (+1.9%), with a cutoff of 420 eV. Its points began at r²SCAN+rVV10's, and it had no search of its own for other sites or paths.", "search": "The learned potential PET-MAD-S v1.6.0, corrected to this case's 60 r²SCAN+rVV10 points, proposed the structures. From 18 unlike places it found 8 sites and traced 14 paths between sites, and 2 exchanges with one surface atom, of which DFT followed the lowest if it came within about 0.6 eV of the hops. Every energy here is DFT's, but which sites a saddle joins, and the stability of each point in other directions, rest on that corrected potential.", "left_out": "The energies have no zero-point or thermal part, and no spin–orbit coupling. The cell is neutral, and the surface has no defects but those named."}, "known_errors": ["Against 5 measured barriers along steps, r²SCAN+rVV10's median error is 35% (0.27 eV), and against 10 measured Ehrlich–Schwoebel barriers it is 0.15 eV (120% of their mean size), with 0.68 eV the worst. PBEsol's are 39% and 136%, and RPBE's 30% and 98%. Always guessing the median measured value would err by 18% and 0.05 eV (44%), so both miss our marks. It was noticed afterwards that one measured descent probably counts from a trap at the step's brink. Counted so, r²SCAN+rVV10's median error falls to 0.10 eV (85%), which still misses. Real steps have kinks, at which descent can be easier. On flat faces, mostly of metals, r²SCAN+rVV10's barriers have a median error of 26% against 87 measurements, which misses our mark of 20%.", "Against 26 measured adsorption energies of metal atoms, nearly all on metals, r²SCAN+rVV10's median error is 26% (0.53 eV; always guessing the measured median gives 15%), and it binds too strongly in 21. That misses our mark of 10%.", "A harder search from other starts, begun on another potential, was made for 7 random cases of this sort (1 slower one had not ended, and may do worse). It changed none of 27 barriers by over 0.03 eV, and 1 more had a value in only one of the searches. Rearranged structures are only met by chance, and it met one over 0.1 eV below the usual search's lowest in none of those cases.", "In 4 random cases at steps, one more layer with a finer k-mesh and more vacuum changed barriers by a mean of 0.02 eV (4% of their mean size) and at most 0.05 eV, and adsorption energies by a mean of 0.01 eV (1% or less of their mean size) and at most 0.01 eV. It changed one case's Ehrlich–Schwoebel barriers by more, from +0.09 to -0.06 eV by a hop, and from -0.07 to -0.16 by exchange. Wider terraces weren't tried. "], "meanings": "An adsorption energy is from the clean slab and the free atom, and is negative where the atom binds. The terrace's hop runs along the step, between the first and second rows behind the edge's own. A barrier for descending counts from the lowest site at the brink, or from the terrace's if the brink has none. An Ehrlich–Schwoebel barrier is the descent's saddle less that of the terrace's hop. In an exchange the adatom takes the place of an atom of the edge, and pushes it out to the step's foot. Exchange on the terrace and along the foot isn't covered, though on some (100) faces it is the terrace's easier move.", "doubts": ["Some of these results are doubtful; see the notes after them."], "energies_eV": {"barrier for hopping along the step's foot": {"r²SCAN+rVV10": 0.352, "PBEsol": 0.346, "RPBE": 0.293}, "barrier for descending by a hop": {"r²SCAN+rVV10": 0.862, "PBEsol": 0.905, "RPBE": 0.766}, "Ehrlich–Schwoebel barrier, by a hop": {"RPBE": 0.456}, "barrier for descending by exchange": {"r²SCAN+rVV10": 0.081, "PBEsol": 0.033, "RPBE": 0.049}, "Ehrlich–Schwoebel barrier, by exchange": {"RPBE": -0.261}, "energy at the step's foot, from the terrace": {"r²SCAN+rVV10": -1.919, "PBEsol": -1.975}, "adsorption energy at the step's foot": {"r²SCAN+rVV10": -5.529, "PBEsol": -6.577, "RPBE": -5.306}, "adsorption energy in the rearranged structure": {"r²SCAN+rVV10": -7.987}}, "not_found": ["The barrier for hopping on the terrace isn't given in RPBE, as it only repeated the leading method's site, and has a lower one of its own.", "The energy at the step's foot from the terrace isn't given in RPBE, as its search lost a lower site."], "agreement_between_methods": ["The barrier for hopping along the step's foot spans 0.059 eV among these 3 methods, or 18% of their mean size.", "The adsorption energy at the step's foot spans 1.271 eV among these 3 methods, or 22% of their mean size.", "Of descent by a hop and descent by exchange, descent by exchange is lower in r²SCAN+rVV10, PBEsol and RPBE.", "They agree on the sign of each energy that more than one of them gives."], "sites_and_saddles_in_r²SCAN+rVV10": {"terrace site": {"nearest_neighbours_A": "2 Al at 2.46, 1 Al at 2.63, 1 Al at 2.70", "distance_beyond_the_edge's_row_A": -4.7, "height_over_the_edge's_row_A": 1.72, "most_displaced_atom_of_the_slab": "Al, by 0.36 Å", "adatom's_Hirshfeld_moment_muB": 1.94, "cell's_moment_muB": 1.92, "change_in_the_work_function_eV": -0.16, "atoms_around_the_adatom_A": "W 0.00 0.00 0.00; Al 1.67 0.22 -1.80; Al -1.67 0.22 -1.80; Al 0.00 2.40 -1.06; Al 0.00 -2.01 -1.81; Al 0.00 1.47 -3.83; Al -2.90 2.61 -1.27; Al 2.90 2.61 -1.27"}, "saddle on the terrace": {"nearest_neighbours_A": "1 Al at 2.40, 1 Al at 2.59, 1 Al at 2.60", "distance_beyond_the_edge's_row_A": -3.89, "height_over_the_edge's_row_A": 1.65, "most_displaced_atom_of_the_slab": "Al, by 0.55 Å", "adatom's_Hirshfeld_moment_muB": 2.12, "cell's_moment_muB": 2.44, "change_in_the_work_function_eV": -0.06, "adatom's_rough_share_of_the_motion_along_the_path": 0.49, "atoms_around_the_adatom_A": "W 0.00 0.00 0.00; Al 0.06 -0.71 -2.29; Al -1.34 1.86 -1.20; Al 1.41 1.84 -1.19; Al -2.52 -0.61 -1.28; Al 2.62 -0.61 -1.30; Al -1.36 -3.04 -2.21; Al 1.46 -3.05 -2.21"}, "site at the brink": {"energy_over_the_terrace_site_eV": 0.014, "nearest_neighbours_A": "2 Al at 2.46, 1 Al at 2.61, 1 Al at 2.68", "distance_beyond_the_edge's_row_A": -2.3, "height_over_the_edge's_row_A": 1.7, "most_displaced_atom_of_the_slab": "Al, by 0.33 Å", "adatom's_Hirshfeld_moment_muB": 1.94, "cell's_moment_muB": 1.95, "change_in_the_work_function_eV": -0.17, "atoms_around_the_adatom_A": "W 0.00 0.00 0.00; Al 1.69 0.22 -1.78; Al -1.69 0.22 -1.78; Al 0.00 2.36 -1.12; Al 0.00 -2.01 -1.78; Al 0.00 1.50 -3.80; Al 2.91 2.62 -1.25; Al -2.91 2.62 -1.26; Al 2.88 -2.19 -2.11; Al -2.88 -2.19 -2.11"}, "saddle of the descent by a hop": {"energy_over_the_terrace_site_eV": 0.876, "nearest_neighbours_A": "2 Al at 2.44, 1 Al at 2.73", "distance_beyond_the_edge's_row_A": 0.9, "height_over_the_edge's_row_A": 1.29, "most_displaced_atom_of_the_slab": "Al, by 0.81 Å", "adatom's_Hirshfeld_moment_muB": 2.7, "cell's_moment_muB": 2.56, "change_in_the_work_function_eV": -0.24, "adatom's_rough_share_of_the_motion_along_the_path": 0.65, "atoms_around_the_adatom_A": "W 0.00 0.00 0.00; Al 1.92 -0.70 -1.34; Al -1.92 -0.70 -1.34; Al 0.00 0.73 -2.63; Al 0.00 -2.65 -1.59; Al -1.40 -1.66 -3.90; Al 1.40 -1.66 -3.90"}, "saddle of the descent by exchange": {"energy_over_the_terrace_site_eV": 0.095, "nearest_neighbours_A": "1 Al at 2.42, 1 Al at 2.49, 1 Al at 2.54, 1 Al at 2.78", "distance_beyond_the_edge's_row_A": -1.97, "height_over_the_edge's_row_A": 1.57, "most_displaced_atom_of_the_slab": "Al, by 0.49 Å", "adatom's_Hirshfeld_moment_muB": 1.73, "cell's_moment_muB": 1.75, "change_in_the_work_function_eV": -0.12, "adatom's_rough_share_of_the_motion_along_the_path": 0.32, "atoms_around_the_adatom_A": "W 0.00 0.00 0.00; Al 1.45 -0.23 -1.92; Al -1.94 -0.10 -1.56; Al -0.43 2.24 -1.13; Al -0.27 -2.28 -1.57; Al 2.42 2.06 -1.04; Al -0.28 1.15 -3.72; Al -3.27 2.31 -1.19"}, "site at the step's foot": {"energy_over_the_terrace_site_eV": -1.919, "nearest_neighbours_A": "1 Al at 2.48, 1 Al at 2.56, 1 Al at 2.58, 1 Al at 2.62, 1 Al at 2.68, 1 Al at 2.81, 1 Al at 2.83, 1 Al at 2.84", "distance_beyond_the_edge's_row_A": 1.42, "height_over_the_edge's_row_A": -0.59, "most_displaced_atom_of_the_slab": "Al, by 1.20 Å, with its neighbours 1 W at 2.58, 1 Al at 2.59 Å", "adatom's_Hirshfeld_moment_muB": 0.0, "change_in_the_work_function_eV": 0.06, "atoms_around_the_adatom_A": "W 0.00 0.00 0.00; Al -1.28 -0.18 -2.11; Al 1.73 0.02 -1.89; Al 0.11 -2.24 1.28; Al 0.38 2.32 -1.15; Al -2.33 -1.31 0.20; Al 2.46 -1.34 0.27; Al 0.25 -2.32 -1.60; Al -2.22 1.72 -0.43; Al 0.26 1.09 -3.99; Al 3.23 2.30 -1.33"}, "saddle along the step's foot": {"energy_over_the_terrace_site_eV": -1.567, "nearest_neighbours_A": "1 Al at 2.47, 4 Al at 2.61", "distance_beyond_the_edge's_row_A": 2.19, "height_over_the_edge's_row_A": -0.42, "most_displaced_atom_of_the_slab": "Al, by 0.33 Å", "adatom's_Hirshfeld_moment_muB": 1.6, "cell's_moment_muB": 1.8, "change_in_the_work_function_eV": 0.01, "adatom's_rough_share_of_the_motion_along_the_path": 0.39, "atoms_around_the_adatom_A": "W 0.00 0.00 0.00; Al 0.00 -1.00 -2.26; Al 1.42 1.57 -1.52; Al -1.42 1.57 -1.52; Al -1.42 -2.19 0.08; Al 1.42 -2.19 0.08; Al -2.78 -0.80 -1.88; Al 2.78 -0.80 -1.88; Al 0.00 3.97 -1.21"}, "rearranged structure": {"energy_over_the_terrace_site_eV": -4.377, "nearest_neighbours_A": "1 Al at 2.75, 1 Al at 2.76, 4 Al at 2.77, 1 Al at 2.78, 2 Al at 2.80, 2 Al at 2.81", "distance_beyond_the_edge's_row_A": 0.97, "height_over_the_edge's_row_A": -2.34, "most_displaced_atom_of_the_slab": "Al, by 2.73 Å, with its neighbours 1 Al at 2.70, 1 Al at 2.73, 1 W at 2.78, 1 Al at 2.79, 1 Al at 2.83 Å", "adatom's_Hirshfeld_moment_muB": 0.0, "change_in_the_work_function_eV": 0.04, "atoms_around_the_adatom_A": "W 0.00 0.00 0.00; Al 1.39 1.17 -2.07; Al -1.38 1.20 -2.07; Al 0.00 -1.21 -2.49; Al 2.77 0.02 0.05; Al 1.39 2.35 0.47; Al -2.77 -0.05 -0.06; Al -1.34 2.38 0.49; Al -1.38 -2.40 -0.41; Al 1.39 -2.39 -0.42; Al -1.28 -1.33 2.12; Al 1.41 -1.30 2.06; Al -2.55 1.00 2.47; Al 2.83 -1.24 -2.54; Al -2.85 -1.25 -2.56; Al 0.00 3.65 -1.72; Al 0.03 -3.75 1.80"}}, "clean_surface": {"work_function_eV": {"r²SCAN+rVV10": 4.13, "PBEsol": 4.11, "RPBE": 3.99}}, "free_atom": {"moment_muB": {"r²SCAN+rVV10": 6.0, "PBEsol": 6.0, "RPBE": 6.0}, "note": "Each is that method's lowest state, while the real atom has 4 unpaired electrons (by ASE's table)."}, "notes_on_the_results": {"doubts": ["The search met a structure in which the atom has gone beneath the surface, or displaced or reacted with its atoms, and which is 2.46 eV lower in r²SCAN+rVV10. So any barriers are those of a metastable adatom, and the barrier to that structure, which wasn't calculated, may be lower.", "In r²SCAN+rVV10 a path between sites leads down into a rearranged structure, on the corrected potential. It wasn't counted as a hop, so the atom may well sink or react before it hops, and no rates are given.", "At the site at the step's foot one of the slab's atoms has moved by 1.2 Å, so the adatom is partly embedded or the surface has buckled under it."]}, "run_times": ["r²SCAN+rVV10 relaxation of a bulk metal in the DFT code (1 atoms): 7 s on 8 vCPUs (AMD EPYC).", "r²SCAN+rVV10 relaxation of a clean slab (96 atoms): 130 s on 16 vCPUs (AMD EPYC).", "search for sites and paths on the learned potential PET-MAD-S v1.6.0 (97 atoms): 1,537 s on 8 vCPUs (AMD EPYC).", "r²SCAN+rVV10 single points that steer the search in the DFT code, 14 runs (97 atoms): 70 to 283 s each on 16 vCPUs (AMD EPYC, AMD EPYC 9755, Intel Xeon, Intel Xeon 6975P-C, Intel Xeon Platinum 8488C).", "search for sites and paths on the learned potential PET-MAD-S v1.6.0, corrected to the DFT points so far, 6 runs (97 atoms): 467 to 2,410 s each on 8 vCPUs (AMD EPYC, Intel Xeon).", "r²SCAN+rVV10 points that settle a minimum, and its search for lower states, in the DFT code, 6 runs (97 atoms): 210 to 612 s each on 16 vCPUs (AMD EPYC, Intel Xeon).", "r²SCAN+rVV10 points that settle a saddle, and its search for lower states, in the DFT code, 5 runs (97 atoms): 472 to 852 s each on 16 vCPUs (AMD EPYC, Intel Xeon).", "r²SCAN+rVV10 single point of a clean slab, with the search for lower states, in the DFT code (96 atoms): 420 s on 16 vCPUs (Intel Xeon Platinum 8488C).", "r²SCAN+rVV10 states of a free atom in the DFT code (1 atoms): 31 s on 8 vCPUs (AMD EPYC).", "r²SCAN+rVV10 single points for the adatom's vibrations in the DFT code, 2 runs (97 atoms): 311 to 748 s each on 16 vCPUs (AMD EPYC, Intel Xeon).", "PBEsol relaxation of a bulk metal in the DFT code (1 atoms): 5 s on 8 vCPUs (AMD EPYC).", "PBEsol relaxation of a clean slab, 2 runs (96 atoms): 25 to 84 s each on 16 vCPUs (AMD EPYC).", "PBEsol single point of a clean slab, with the search for lower states, in the DFT code (96 atoms): 185 s on 16 vCPUs (Intel Xeon 6975P-C).", "PBEsol states of a free atom in the DFT code (1 atoms): 13 s on 8 vCPUs (AMD EPYC).", "PBEsol points that settle a minimum, and its search for lower states, in the DFT code, 3 runs (97 atoms): 179 to 355 s each on 16 vCPUs (AMD EPYC, Intel Xeon).", "PBEsol points that settle a saddle, and its search for lower states, in the DFT code, 5 runs (97 atoms): 251 to 1,010 s each on 16 vCPUs (AMD EPYC, Intel Xeon).", "RPBE relaxation of a bulk metal in the DFT code (1 atoms): 6 s on 8 vCPUs (AMD EPYC).", "RPBE relaxation of a clean slab, 2 runs (96 atoms): 47 to 169 s each on 16 vCPUs (Intel Xeon, Intel Xeon 6975P-C).", "RPBE single point of a clean slab, with the search for lower states, in the DFT code (96 atoms): 133 s on 16 vCPUs (AMD EPYC).", "RPBE states of a free atom in the DFT code (1 atoms): 13 s on 8 vCPUs (AMD EPYC).", "RPBE points that settle a minimum, and its search for lower states, in the DFT code, 3 runs (97 atoms): 118 to 302 s each on 16 vCPUs (AMD EPYC, Intel Xeon).", "RPBE points that settle a saddle, and its search for lower states, in the DFT code, 5 runs (97 atoms): 217 to 430 s each on 16 vCPUs (AMD EPYC, Intel Xeon).", "PBEsol points that settle a minimum, and its search for lower states, in the DFT code (97 atoms): 38 s on one H100.", "RPBE points that settle a minimum, and its search for lower states, in the DFT code (97 atoms): 58 s on one H100."]}